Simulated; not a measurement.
{"formula": "La2CePuN4", "space_group": "P2/m", "property": "magnetic ground state among collinear orders", "method": {"name": "r²SCAN", "program": "dft", "known_error": "On compounds of Ce, Yb and the actinides in our tests, it told rightly whether a magnet has a net moment or is an antiferromagnet in 29 of 41, and gave moments to 30 of 43 that have no magnetic order."}, "notes": ["The moments are spins alone, and a site's is that within a sphere whose radius is about 0.4 of its atom's shortest bond.", "A label such as La2 counts that element's sites, in the structure's order.", "The values with spin–orbit coupling rest on a further run, with no atom moved and the spins started along c. All the others leave it out. A small change in an actinide's spin doesn't show that the coupling matters little.", "r²SCAN leaves the 4f electron of trivalent Ce at the Fermi level, which can make an insulator a metal. A partly filled 4f shell has several states in r²SCAN, and a calculation can end in one that is up to 0.1 eV per atom above the lowest.", "A partly filled 5f shell has several states in r²SCAN, and a calculation can end in one that is up to 0.1 eV per atom above the lowest, with another gap and another ranking of the magnetic orders. In our tests, r²SCAN's volumes for metals with moments on plutonium ran from 6% too small to 10% too large.", "The moments on plutonium are the spins alone, without the orbital moment, which opposes the spin and is usually as large or larger. The real moments on plutonium, and their order, may be quite different, and in many such metals they vanish. With five 5f electrons plutonium's real moment is about 1 μB at most, and with six it is zero, so a larger spin here doesn't mean a larger real moment.", "DFT can miss strong correlation in the 5f bands of plutonium, so the real states at the Fermi level may be quite different.", "r²SCAN can give a metal moments that are too large, or that the real one lacks, and can choose the wrong order."], "caution": "Some of these results are doubtful; see the notes after them.", "structure": {"cell": {"a": 6.26, "b": 3.614, "c": 6.319, "beta": 109.2}, "sites": [["La", "1a", 0, 0, 0], ["La", "1e", 0.5, 0.5, 0], ["Ce", "1f", 0, 0.5, 0.5], ["Pu", "1g", 0.5, 0, 0.5], ["N", "2m", 0.2419, 0, 0.7247], ["N", "2n", 0.2585, 0.5, 0.2765]], "relaxed_in": "r²SCAN", "starting_structure": "a calculated one from the Alexandria database"}, "values": {"magnetic_order": "antiferromagnetic", "kind_of_order_is_decided_in_this_method": true, "net_moment_μB_per_formula_unit": 0.0, "site_moments_μB": {"La2": [0.06, -0.06], "Pu": [4.12, -4.12], "N1": [0.05, -0.05], "N2": [0.11, -0.11]}, "with_spin_orbit": {"sizes_of_spin_moments_μB": {"Pu": 3.89}}, "without_it_on_the_same_k_points": {"sizes_of_spin_moments_μB": {"Pu": 4.11}}, "list_of_orders": [{"order": "the ground state's order (spins opposed in none of the Pu–Pu pairs at 3.62 Å, all at 6.28 Å and none at 6.32 Å)", "energy_meV_per_magnetic_atom": -15.5}, {"order": "parallel spins (0.3 μB on Ce)", "energy_meV_per_magnetic_atom": 0}, {"order": "spins opposed in none of the Pu–Pu pairs at 3.62 Å, none at 6.28 Å and all at 6.32 Å (0.4 μB on Ce)", "energy_meV_per_magnetic_atom": 4.6}, {"order": "spins opposed in none of the Pu–Pu pairs at 3.62 Å, all at 6.28 Å and all at 6.32 Å", "energy_meV_per_magnetic_atom": 6.6}, {"order": "spins opposed in all of the Pu–Pu pairs at 3.62 Å, all at 6.28 Å and none at 6.32 Å", "energy_meV_per_magnetic_atom": 42}]}, "ground_state": {"method": "r²SCAN", "program": "dft", "energy_above_hull_meV_per_atom": 13}, "notes_on_the_results": {"notes": ["By their coarse meshes of k-points, the list's energies can be several meV off.", "Spins are parallel out to 3.61 Å, and opposed in all of the Pu–Pu pairs at 6.26 Å and in none at 6.32 Å. The spins form alternating (100) layers, 5.9 Å apart.", "This is the lowest state found from 14 collinear starts. The list's distances and energies, per Pu, are from rougher runs with fewer k-points, on the structure relaxed from parallel spins. With the two compared states relaxed and with the full k-points, this state lies 16.8 meV per Pu below parallel spins. The list leaves out further states, from +19.5 up."]}}